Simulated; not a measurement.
{"material": "amorphous Si₇₁Al₁₆B₁₃ oxynitride with 33% N", "family": "silicate glasses and oxynitrides", "design": {"base": "Si", "second": "B", "second_percent": 13, "third": "Al", "third_percent": 16, "fourth": null, "fourth_percent": 0, "nitrogen": 33}, "nominal_atomic_percent": {"Al": 6.17, "B": 5.01, "N": 20.27, "O": 41.15, "Si": 27.39}, "method": "One cell of this glass, which learned potentials quenched from the melt and DFT then relaxed. One cell's values scatter about the glass's. Springs kept the hot anions from pairing. So fast a quench leaves more disorder than a real glass has, and the composition may really crystallise or unmix. VASP then calculated the cells in r²SCAN+rVV10 at one k-point, without spin. A cell counts as relaxed if no force is over 0.15 eV/Å. A learned potential proposes how the ions follow a strain or a field, and directions in which it slides are pinned. That can leave one cell's modulus a fifth too high. The moduli are Voigt's averages, an upper bound. Neighbours are counted within 1.32 times the cation's usual distance to its three nearest anions, and their means are over the cations. The mean bond length averages each kind of bond's median. The formation energy is from the elements' crystals and molecules, whose runs had their own cutoff and k-meshes, with no correction. The electrons' responses are plain r²SCAN's. The spectrum is of independent electrons on a finer mesh, with the empty bands raised by HSE06's shift. Tauc's line is fitted where α is 30,000 to 200,000 per cm, and no gap is given where it ends well below the cells' lowest transitions. The index is at 633 nm, from ε∞ in a finite field, with that spectrum's dispersion.", "check_against_measurements": {"summary": "Against measurements on dense films and bulk glasses of oxides and oxynitrides, this method's mean error, and its root-mean-square error in a change, were: density 1% low and 5% (45 cases); Young's modulus 18% low and 21% (29 cases); index 1% high and 3% (34 cases); dielectric constant κ 3% low and 37% (76 cases); Tauc gap 13% low and 23% (31 cases, and 1 with no value). Over amorphous materials of all sorts, they were 1% high and 2% for 50 bond lengths, and 1% high and 13% for 53 coordination numbers. No formation energy or thermal conductivity was compared.", "properties": {"density": {"bar": "met", "least_change_taken_as_resolved": "12%"}, "Young's modulus": {"bar": "missed, with an error in a change of 21% (23% among films), against a bar of 11% and 64% for predicting no change", "least_change_taken_as_resolved": "26%"}, "refractive index": {"bar": "missed, with an error in a change of 4.1% among films, against a bar of 3.5% and 19% for predicting no change", "least_change_taken_as_resolved": "7%"}, "dielectric constant κ": {"bar": "missed, with an error in a change of 37% (45% among films), against a bar of 15% and 90% for predicting no change", "least_change_taken_as_resolved": "57%"}, "Tauc gap": {"bar": "missed, with an error in a change of 23%, against a bar of 9% and 39% for predicting no change", "least_change_taken_as_resolved": "26%"}, "mean bond length": {"bar": "missed, with an error in a change of 2.7% among films, against a bar of 2% and 22% for predicting no change", "least_change_taken_as_resolved": "4%"}, "mean coordination number": {"bar": "missed, with an error in a change of 13% (15% among films), against a bar of 10% and 69% for predicting no change", "least_change_taken_as_resolved": "17%"}}}, "caution": "Some of these results are doubtful; see the notes after them.", "atoms_in_the_cell": {"Al": 6, "B": 5, "N": 21, "O": 41, "Si": 28}, "density_g_per_cm3": 2.508, "youngs_modulus_gpa": 125.56, "mean_coordination": 3.846, "mean_bond_length_angstrom": 1.661, "formation_energy_ev_per_atom": -2.219, "bulk_modulus_gpa": 87.724, "shear_modulus_gpa": 49.768, "failures": [], "structure_from_the_learned_potential": {"cubic_cell_side_angstrom": 10.904, "positions_angstrom": {"Al": [[0.574, 3.27, 6.822], [7.086, 10.709, 9.116], [10.182, 2.796, 9.15], [6.217, 5.27, 10.676], [10.6, 8.103, 10.271], [3.249, 9.006, 6.043]], "B": [[7.218, 3.456, 4.806], [1.241, 9.581, 1.203], [1.632, 8.177, 4.456], [8.204, 2.892, 7.015], [8.29, 9.187, 7.168]], "N": [[4.246, 1.171, 10.36], [8.974, 8.579, 6.036], [7.247, 2.542, 5.956], [0.4, 10.726, 1.382], [10.735, 2.334, 2.72], [2.808, 9.782, 1.078], [10.39, 0.016, 5.599], [9.962, 4.63, 9.038], [1.575, 0.58, 10.125], [2.27, 7.469, 5.505], [5.963, 4.252, 4.538], [8.432, 3.718, 4.058], [7.366, 6.058, 9.479], [0.908, 5.128, 6.862], [8.352, 10.537, 1.175], [9.821, 1.534, 10.447], [8.414, 10.521, 7.707], [9.526, 2.315, 7.329], [0.942, 8.294, 0.703], [7.011, 1.212, 10.376], [4.202, 0.142, 3.34]], "O": [[5.448, 10.349, 8.62], [3.19, 4.933, 5.26], [7.692, 3.9, 7.827], [6.785, 10.49, 3.751], [3.287, 6.183, 7.629], [7.41, 8.497, 2.008], [2.885, 7.53, 9.897], [1.277, 2.057, 5.85], [9.111, 6.118, 7.26], [7.022, 6.565, 5.524], [10.273, 9.786, 9.922], [3.238, 6.918, 1.504], [0.312, 8.497, 4.437], [9.118, 7.735, 0.178], [5.501, 0.568, 5.791], [7.115, 8.973, 10.119], [9.213, 9.671, 3.542], [3.092, 0.911, 7.955], [4.731, 9.145, 5.077], [7.452, 6.02, 3.041], [5.686, 6.394, 0.921], [8.235, 2.397, 1.622], [7.411, 8.252, 7.741], [4.862, 8.697, 2.24], [2.197, 10.383, 5.898], [0.291, 0.345, 7.95], [4.968, 6.49, 3.54], [4.413, 2.867, 6.125], [3.729, 2.939, 3.596], [2.635, 1.483, 1.648], [9.477, 6.258, 4.64], [9.664, 4.745, 2.206], [5.755, 3.643, 10.643], [1.459, 0.451, 3.733], [5.568, 1.868, 8.091], [5.288, 1.993, 1.691], [1.023, 2.682, 8.51], [5.233, 7.317, 9.03], [0.155, 7.146, 8.855], [3.486, 8.831, 7.729], [2.419, 8.771, 3.453]], "Si": [[0.764, 1.092, 2.457], [2.891, 0.539, 0.263], [5.357, 10.506, 4.526], [4.778, 7.084, 2.043], [8.382, 1.23, 0.48], [10.793, 5.791, 8.063], [4.53, 0.747, 8.708], [9.988, 9.419, 4.915], [8.589, 6.927, 5.833], [7.871, 9.905, 2.727], [2.381, 5.966, 6.26], [6.312, 5.881, 4.183], [10.859, 0.189, 10.633], [2.554, 7.951, 0.475], [3.579, 9.592, 2.693], [5.635, 2.049, 0.079], [6.793, 7.643, 9.092], [8.418, 5.157, 8.529], [4.291, 3.826, 4.85], [8.833, 5.303, 3.471], [3.705, 7.489, 8.503], [1.597, 1.103, 8.524], [5.711, 1.992, 6.488], [9.773, 0.542, 7.116], [1.15, 0.524, 5.325], [8.108, 8.889, 0.583], [9.332, 3.129, 2.621], [4.018, 1.683, 2.644]]}}, "structure_relaxed_by_dft": {"cubic_cell_side_angstrom": 10.893, "positions_angstrom": {"Al": [[0.581, 3.271, 6.806], [7.081, 10.702, 9.104], [10.176, 2.791, 9.138], [6.19, 5.267, 10.655], [10.581, 8.085, 10.259], [3.254, 9.002, 6.05]], "B": [[7.22, 3.447, 4.793], [1.21, 9.561, 1.209], [1.633, 8.165, 4.459], [8.209, 2.884, 6.998], [8.28, 9.183, 7.158]], "N": [[4.244, 1.154, 10.353], [8.968, 8.57, 6.031], [7.241, 2.546, 5.948], [0.394, 10.72, 1.375], [10.772, 2.368, 2.677], [2.798, 9.763, 1.074], [10.391, 0.012, 5.592], [9.954, 4.622, 9.023], [1.573, 0.582, 10.11], [2.269, 7.469, 5.515], [5.958, 4.238, 4.511], [8.446, 3.717, 4.058], [7.354, 6.048, 9.466], [0.906, 5.121, 6.851], [8.336, 10.525, 1.178], [9.803, 1.527, 10.424], [8.402, 10.518, 7.695], [9.533, 2.313, 7.302], [0.924, 8.272, 0.713], [7.005, 1.213, 10.373], [4.194, 0.138, 3.337]], "O": [[5.447, 10.323, 8.608], [3.182, 4.937, 5.248], [7.687, 3.874, 7.835], [6.778, 10.485, 3.755], [3.286, 6.176, 7.629], [7.4, 8.479, 2.014], [2.884, 7.508, 9.904], [1.286, 2.051, 5.847], [9.089, 6.105, 7.247], [7.006, 6.552, 5.517], [10.247, 9.766, 9.916], [3.221, 6.908, 1.523], [0.314, 8.489, 4.426], [9.098, 7.71, 0.173], [5.476, 0.596, 5.774], [7.109, 8.967, 10.108], [9.198, 9.659, 3.54], [3.094, 0.911, 7.945], [4.74, 9.133, 5.091], [7.443, 6.01, 3.029], [5.67, 6.389, 0.915], [8.242, 2.398, 1.631], [7.408, 8.236, 7.728], [4.86, 8.695, 2.225], [2.212, 10.374, 5.884], [0.292, 0.35, 7.947], [4.957, 6.491, 3.54], [4.416, 2.902, 6.152], [3.717, 2.92, 3.614], [2.621, 1.473, 1.647], [9.467, 6.263, 4.632], [9.661, 4.751, 2.199], [5.736, 3.64, 10.625], [1.455, 0.448, 3.721], [5.577, 1.856, 8.096], [5.274, 1.999, 1.692], [1.03, 2.689, 8.498], [5.227, 7.32, 9.024], [0.152, 7.143, 8.838], [3.457, 8.829, 7.741], [2.425, 8.763, 3.457]], "Si": [[0.79, 1.103, 2.433], [2.886, 0.52, 0.256], [5.347, 10.499, 4.527], [4.768, 7.08, 2.042], [8.376, 1.231, 0.486], [10.791, 5.78, 8.057], [4.528, 0.735, 8.697], [9.98, 9.407, 4.906], [8.573, 6.922, 5.83], [7.858, 9.893, 2.725], [2.376, 5.964, 6.257], [6.301, 5.869, 4.171], [10.842, 0.185, 10.615], [2.537, 7.937, 0.489], [3.572, 9.582, 2.684], [5.63, 2.045, 0.079], [6.79, 7.635, 9.082], [8.406, 5.144, 8.523], [4.287, 3.829, 4.852], [8.83, 5.306, 3.462], [3.696, 7.481, 8.507], [1.601, 1.11, 8.512], [5.706, 2.008, 6.495], [9.77, 0.541, 7.104], [1.158, 0.522, 5.314], [8.1, 8.878, 0.586], [9.349, 3.13, 2.621], [4.009, 1.678, 2.647]]}}, "notes_on_the_results": {"known_limit": "Over the 6 cells of amorphous Si₇₁Al₁₆B₁₃ oxynitride with 33% N, 4 of the 30 B atoms have only two neighbours. The learned potential's fast quench often leaves such atoms, so boron's coordination here, and the properties that depend on it, needn't be a real glass's."}, "run_times": ["melt and quench on the learned potential PET-MAD-S 1.6 (with VASP's single points, to correct its pressure), 6 runs (96 to 101 atoms): 3,994 to 7,881 s each on 4 vCPUs (AMD EPYC, Intel Xeon).", "r²SCAN+rVV10 relaxation in VASP, 6 runs (96 to 101 atoms): 252 to 563 s each on 16 vCPUs (AMD EPYC).", "r²SCAN response to a field in VASP, 4 runs (96 to 101 atoms): 534 to 1,201 s each on 16 vCPUs (AMD EPYC, Intel Xeon).", "r²SCAN+rVV10 force constants in VASP, 4 runs (96 to 101 atoms): 509 to 1,004 s each on 16 vCPUs (AMD EPYC).", "r²SCAN+rVV10 elastic constants in VASP, 6 runs (96 to 101 atoms): 717 to 1,686 s each on 16 vCPUs (AMD EPYC, Intel Xeon).", "HSE06 levels in VASP, 4 runs (96 to 101 atoms): 95 to 133 s each on 16 vCPUs (AMD EPYC, Intel Xeon).", "r²SCAN optical spectrum in VASP, 4 runs (96 to 101 atoms): 408 to 661 s each on 16 vCPUs (AMD EPYC)."]}